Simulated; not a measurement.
{"formula": "IrSbTe", "space_group": "P2_13", "property": "effective masses", "method": {"name": "r²SCAN without spin–orbit coupling or phonons, as the bare bands' conductivity masses, averaged over each edge's carriers at 300 K", "program": "The DFT code and BoltzTraP2 26.3.1", "known_error": "In our tests against HSE06 with spin–orbit coupling, r²SCAN's mean masses were 8% off for the electrons of 12 semiconductors and 13% off for the holes of nine, which were mostly too light."}, "notes": ["The distance to the next band is the least at one k-point, among the states within 0.1 eV of the edge.", "Spin–orbit coupling on its heavy atoms can change the masses markedly.", "Coordinates of k are in the reciprocal axes of the conventional cell."], "caution": "The crystal's structure or ground state is in some doubt; see the notes after the results.", "values": {"electron_mass_mₑ": 1.1, "electron_density_of_states_mass_mₑ": 1.0, "effective_density_of_conduction_states_at_300_K_per_cm3": 2.7e+19, "conduction_bottom_at": "Γ", "distance_to_the_next_conduction_band_eV": 0.24, "hole_mass_mₑ": 0.32, "hole_density_of_states_mass_mₑ": 1.8, "effective_density_of_valence_states_at_300_K_per_cm3": 6.3e+19, "valence_top_at": "near k = (0.37, 0, 0.34)", "distance_to_the_next_valence_band_eV": 0.34}, "structure": {"cell": {"a": 6.448}, "sites": [["Ir", "4a", 0.0021, 0.0021, 0.0021], ["Sb", "4a", 0.6268, 0.6268, 0.6268], ["Te", "4a", 0.375, 0.375, 0.375]], "relaxed_in": "r²SCAN", "starting_structure": "a calculated one from the Materials Project"}, "ground_state": {"method": "r²SCAN", "program": "dft", "energy_above_hull_meV_per_atom": 0, "magnetic_order": "none"}, "notes_on_the_results": {"notes": ["The remaining notes are on the crystal's structure and ground state.", "Without spin–orbit coupling, a narrow gap in r²SCAN of a compound of Sb, Te, Hg or Tl can be too wide as well as too narrow."]}, "run_times": {"this_property": ["r²SCAN single point with band energies, 2 runs (12 atoms, 32 k-points): 9 s (bands at 1 k-point) and 25 s (bands at 22 k-points) on 4 vCPUs (Intel Xeon).", "r²SCAN single point with band energies, 5 runs (12 atoms, 32 k-points): from 41 s (bands at 127 k-points) to 1.8 min (bands at 320 k-points) on 16 vCPUs, summing to 6.6 min.", "BoltzTraP2, band interpolation and Boltzmann transport (12 atoms, 8 bands, 629 irreducible k-points): 16 s on 4 vCPUs (Intel Xeon).", "Together these used 1.8 vCPU-hours."]}}